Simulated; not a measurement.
{"formula": "SrPt4B4", "space_group": "I4/m", "property": "Bader charges", "method": {"name": "r²SCAN, with Bader's analysis of the density", "program": "our DFT code", "known_error": "In our tests on over 100 crystals, our DFT code's and VASP's mean charges of an element differed by 0.01 e in the median, and by about 0.3 e at most, in perchlorates, where our DFT code's match a calculation with all the electrons."}, "notes": ["A Bader charge is not an oxidation state: in a salt it's usually smaller, and in an alloy it also counts how the atoms share the space.", "Our own script averages the atoms' charges, and gives any maximum of the density on a bond between two like atoms of a non-metal or metalloid to those atoms.", "Electrons between the atoms, as in an electride, count as an atom's unless the density has a maximum there.", "The values leave out spin–orbit coupling."], "values": {"mean_charges_e": {"Sr": 1.46, "Pt": -0.8, "B": 0.43}, "mean_basin_volumes_Å3": {"Sr": 17.4, "Pt": 19.4, "B": 7.3}}, "structure": {"cell": {"a": 8.419, "c": 3.508}, "sites": [["Sr", "2a", 0, 0, 0], ["Pt", "8h", 0.1694, 0.4197, 0], ["B", "8h", 0.2273, 0.6753, 0]], "relaxed_in": "r²SCAN", "starting_structure": "a calculated one from the Alexandria database"}, "ground_state": {"method": "r²SCAN", "program": "our DFT code", "energy_above_hull_meV_per_atom": 85, "magnetic_order": "none"}, "run_times": {"this_property": ["Our DFT code, r²SCAN single point with Bader charges (9 atoms, 1,029 k-points): 13 s on 16 vCPUs (AMD EPYC)."]}}